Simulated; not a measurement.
{"formula": "Mg2IrZn3", "space_group": "R-3m", "property": "electric field gradients and quadrupole couplings", "method": {"name": "r²SCAN", "program": "dft", "known_error": "These runs use's own PAW data, which differ from the ground state's."}, "notes": ["The gradients are for atoms at rest. Vzz is the tensor's principal value of largest size. A coupling is the size of eQVzz/h, for the isotope's tabulated quadrupole moment Q (Stone, IAEA, INDC(NDS)-0833, 2021).", "Spin–orbit coupling is left out, which can move the gradients at and beside Ir. In our tests it moved some heavy elements' by next to nothing, and Bi's in Bi₂Se₃ by over half."], "caution": "Some of these results are doubtful; see the notes after them.", "structure": {"cell": {"a": 5.054, "c": 12.712}, "sites": [["Mg", "6c", 0, 0, 0.3669], ["Ir", "3a", 0, 0, 0], ["Zn", "9d", 0.5, 0, 0.5]], "relaxed_in": "r²SCAN", "starting_structure": "a calculated one from the Alexandria database"}, "values": {"sites": {"Mg": {"Vzz_1e21_V_per_m2": 1.32, "asymmetry": 0.0, "isotope": "25Mg", "quadrupole_coupling_size_MHz": 6.33, "highest_NQR_line_MHz": 1.9}, "Ir": {"Vzz_1e21_V_per_m2": -7.31, "asymmetry": 0.0, "Vzz_axis": "along c", "isotope": "191Ir", "quadrupole_coupling_size_MHz": 144, "highest_NQR_line_MHz": 72.1}, "Zn": {"Vzz_1e21_V_per_m2": -10.8, "asymmetry": 0.12, "isotope": "67Zn", "quadrupole_coupling_size_MHz": 31.9, "highest_NQR_line_MHz": 9.55}}}, "ground_state": {"method": "r²SCAN", "program": "dft", "energy_above_hull_meV_per_atom": 0, "magnetic_order": "none"}, "notes_on_the_results": {"notes": ["By Löwdin's projections in the DFT code, Ir's d orbitals hold 8.64 electrons, and dxy + dx²−y² − (dxz + dyz)/2 − dz² is +0.12, with z along the axis of Vzz. These counts move charge from anions to cations, so they compare only between sites with like neighbours, and to about 0.03 electron. A positive imbalance makes Vzz more positive, but uneven p orbitals, which aren't counted, often outweigh it.", "The gradient at Ir is less sure than the known error says.", "At Mg and Zn, a coarser mesh of k-points may change the gradient by up to a quarter, or by 0.04 × 10²¹ V/m² where it is small."]}, "run_times": {"this_property": ["r²SCAN single point with electric field gradients (6 atoms, 16×16×16 k-mesh): 44 s on 4 vCPUs (Intel Xeon).", "r²SCAN single point with electric field gradients on a coarser k-mesh as a check (6 atoms, 2,000 k-points): 21 s on 4 vCPUs (Intel Xeon).", "r²SCAN single point (6 atoms, 1,024 k-points): 14 s on 4 vCPUs (AMD EPYC).", "Together these used 5.3 vCPU-minutes."]}}